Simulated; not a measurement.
{"formula": "Rb2TbYS4", "space_group": "P2/m", "property": "band gap", "method": {"name": "HSE06, without phonons or spin–orbit coupling", "program": "our DFT code", "known_error": "In our tests on six semiconductors with 4f electrons in the core, HSE06's gap was narrower than the measured one, mostly an edge of absorption, by 0.35 eV on average and by up to 0.6."}, "notes": ["Real 4f levels can lie within the gap, and absorb light below it.", "Coordinates of k are in the reciprocal axes of the conventional cell.", "The remaining notes are on the crystal's structure and ground state.", "Tb is calculated as trivalent, with its 4f electrons held in the core, so their moment and levels are left out. Its PAW file is pslibrary's, regenerated with an added f projector that was set by agreement with VASP."], "values": {"band_gap_eV": 3.21, "gap_type": "direct", "valence_top_at": "Γ", "conduction_bottom_at": "Γ", "least_direct_gap_eV": 3.21}, "structure": {"cell": {"a": 7.019, "b": 4.052, "c": 7.962, "beta": 107.09}, "sites": [["Rb", "1a", 0, 0, 0], ["Rb", "1e", 0.5, 0.5, 0], ["Tb", "1f", 0, 0.5, 0.5], ["Y", "1g", 0.5, 0, 0.5], ["S", "2m", 0.2321, 0, 0.6945], ["S", "2n", 0.2693, 0.5, 0.3058]], "relaxed_in": "r²SCAN+rVV10", "starting_structure": "a calculated one from the Alexandria database"}, "ground_state": {"method": "r²SCAN+rVV10", "program": "our DFT code", "energy_above_hull_meV_per_atom": 0, "band_gap_eV": 2.61, "magnetic_order_without_4f_moments": "none"}, "notes_on_the_results": {"notes": ["The conduction bands are as low at the zone-boundary point k = (0.5, 0.5, −0.5), to within 0.01 eV."]}, "run_times": {"this_property": ["Our DFT code, HSE06 single point with band energies (8 atoms, 50 k-points, bands at 6 k-points): 84 s on 16 vCPUs (Intel Xeon)."]}}